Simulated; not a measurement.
{"formula": "LaMgFeSnO6", "space_group": "Pc", "property": "altermagnetism and spin splitting", "method": {"name": "r²SCAN+U (U = 2.5 eV on Fe)", "program": "dft", "known_error": "Its classing of a given order agreed with a second analysis for all 137 antiferromagnets in our tests, so it is as sure as the calculated order and structure."}, "notes": ["These values belong to the calculated collinear order, which may well not be the real one, and another order would have others.", "The values leave out spin–orbit coupling.", "The remaining notes are on the crystal's structure and ground state.", "In our tests on oxides, the gap in r²SCAN with a U missed measured ones by 0.5 eV on average, and was about as often too wide as too narrow.", "r²SCAN+U can choose the wrong magnetic order, or give one to a crystal that really has none."], "values": {"is_altermagnet": false, "largest_spin_moment_within_a_sphere_μB": 3.98, "best_other_order_less_best_altermagnet_meV_per_magnetic_atom": -3.0}, "structure": {"cell": {"a": 5.405, "b": 5.596, "c": 9.48, "beta": 124.35}, "sites": [["Mg", "2a", 0, 0.1913, 0], ["La", "2a", 0.4612, 0.2876, 0.501], ["Fe", "2a", 0.2233, 0.2485, 0.7524], ["Sn", "2a", 0.7206, 0.2502, 0.2487], ["O", "2a", 0.0637, 0.0188, 0.3159], ["O", "2a", 0.3434, 0.4438, 0.1882], ["O", "2a", 0.4347, 0.0279, 0.6902], ["O", "2a", 0.6148, 0.2788, 1.001], ["O", "2a", 0.8828, 0.1944, 0.5035], ["O", "2a", 0.9737, 0.442, 0.8148]], "relaxed_in": "r²SCAN+U (U = 2.5 eV on Fe)", "starting_structure": "a guess, made by putting other elements into a known structure and scaling its cell"}, "ground_state": {"method": "r²SCAN+U", "program": "dft", "energy_above_hull_meV_per_atom": 133, "magnetic_order": "antiferromagnetic"}, "notes_on_the_results": {"notes": ["In the calculated order, spins are opposed in all of the Fe–Fe pairs at 5.41 Å and in all at 5.50 Å. The real crystal's pattern can be another.", "It isn't an altermagnet, since a translation takes one spin's atoms to the other's, which makes the two spins' bands the same at every k-point. Of the orders that were searched, the best altermagnet lies 3 meV per Fe higher. That compares the best order of each sort on the structure and k-points of the search's rougher runs, and so leaves out what each gains by relaxing. The two oppose about the same shares of the near pairs of spins, so a list of orders by those shares may show them as one."]}}